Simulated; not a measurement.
{"material": "amorphous Al₄₆Nb₂₄Hf₂₂Ta₈ oxide", "family": "optical oxide films and glasses", "design": {"base": "Al", "second": "Ta", "second_percent": 8, "third": "Hf", "third_percent": 22, "fourth": "Nb", "fourth_percent": 24}, "nominal_atomic_percent": {"Al": 15.7, "Hf": 7.51, "Nb": 8.19, "O": 65.87, "Ta": 2.73}, "method": "One cell of this glass, which learned potentials quenched from the melt and DFT then relaxed. One cell's values scatter about the glass's. Springs kept the hot anions from pairing. So fast a quench leaves more disorder than a real glass has, and the composition may really crystallise or unmix. VASP then calculated the cells in r²SCAN+rVV10 at one k-point, without spin. A cell counts as relaxed if no force is over 0.15 eV/Å. A learned potential proposes how the ions follow a strain or a field, and directions in which it slides are pinned. That can leave one cell's modulus a fifth too high. The moduli are Voigt's averages, an upper bound. Neighbours are counted within 1.32 times the cation's usual distance to its three nearest anions, and their means are over the cations. The mean bond length averages each kind of bond's median. The formation energy is from the elements' crystals and molecules, whose runs had their own cutoff and k-meshes, with no correction. The electrons' responses are plain r²SCAN's. The spectrum is of independent electrons on a finer mesh, with the empty bands raised by HSE06's shift. Tauc's line is fitted where α is 30,000 to 200,000 per cm, and no gap is given where it ends well below the cells' lowest transitions. The index is at 633 nm, from ε∞ in a finite field, with that spectrum's dispersion.", "check_against_measurements": {"summary": "Against measurements on dense films and bulk glasses of oxides and oxynitrides, this method's mean error, and its root-mean-square error in a change, were: density 1% low and 5% (45 cases); Young's modulus 18% low and 21% (29 cases); index 1% high and 3% (34 cases); dielectric constant κ 3% low and 37% (76 cases); Tauc gap 13% low and 23% (31 cases, and 1 with no value). Over amorphous materials of all sorts, they were 1% high and 2% for 50 bond lengths, and 1% high and 13% for 53 coordination numbers. No formation energy or thermal conductivity was compared.", "properties": {"density": {"bar": "met", "least_change_taken_as_resolved": "12%"}, "Young's modulus": {"bar": "missed, with an error in a change of 21% (23% among films), against a bar of 11% and 64% for predicting no change", "least_change_taken_as_resolved": "26%"}, "refractive index": {"bar": "missed, with an error in a change of 4.1% among films, against a bar of 3.5% and 19% for predicting no change", "least_change_taken_as_resolved": "7%"}, "dielectric constant κ": {"bar": "missed, with an error in a change of 37% (45% among films), against a bar of 15% and 90% for predicting no change", "least_change_taken_as_resolved": "57%"}, "Tauc gap": {"bar": "missed, with an error in a change of 23%, against a bar of 9% and 39% for predicting no change", "least_change_taken_as_resolved": "26%"}, "mean bond length": {"bar": "missed, with an error in a change of 2.7% among films, against a bar of 2% and 22% for predicting no change", "least_change_taken_as_resolved": "4%"}, "mean coordination number": {"bar": "missed, with an error in a change of 13% (15% among films), against a bar of 10% and 69% for predicting no change", "least_change_taken_as_resolved": "17%"}}}, "atoms_in_the_cell": {"Al": 15, "Hf": 7, "Nb": 8, "O": 64, "Ta": 3}, "density_g_per_cm3": 5.664, "youngs_modulus_gpa": 143.767, "mean_coordination": 5.485, "mean_bond_length_angstrom": 1.956, "formation_energy_ev_per_atom": -3.203, "static_dielectric_constant": 14.043, "refractive_index": 1.987, "tauc_gap_ev": 4.335, "bulk_modulus_gpa": 106.767, "shear_modulus_gpa": 56.354, "electronic_dielectric_constant": 3.813, "hse06_gap_between_levels_at_gamma_ev": 4.145, "failures": [], "structure_from_the_learned_potential": {"cubic_cell_side_angstrom": 10.562, "positions_angstrom": {"Al": [[4.085, 10.484, 6.978], [7.095, 7.752, 8.719], [9.002, 9.987, 7.582], [7.692, 7.858, 5.291], [1.351, 0.556, 8.321], [5.677, 2.73, 10.29], [7.196, 5.63, 3.485], [6.431, 5.58, 0.583], [4.235, 4.13, 8.304], [1.152, 9.585, 3.693], [9.523, 2.237, 6.842], [8.91, 9.219, 2.687], [6.459, 8.109, 1.223], [7.528, 10.305, 10.429], [1.728, 4.29, 6.522]], "Hf": [[0.638, 0.164, 0.535], [0.64, 3.686, 9.121], [5.222, 2.624, 3.544], [10.282, 6.596, 4.267], [6.288, 2.526, 6.771], [3.028, 2.346, 0.951], [4.012, 7.383, 6.813]], "Nb": [[8.641, 3.117, 3.671], [8.587, 2.61, 0.042], [7.401, 5.513, 6.888], [3.283, 5.75, 10.514], [0.336, 7.046, 7.384], [1.297, 2.311, 3.721], [3.892, 9.468, 10.113], [0.491, 5.223, 1.555]], "O": [[8.698, 2.363, 1.961], [8.612, 7.835, 3.763], [0.051, 9.599, 2.222], [8.08, 6.25, 8.422], [3.967, 7.18, 4.594], [1.129, 0.637, 4.414], [3.363, 5.402, 6.259], [5.03, 2.311, 1.362], [9.04, 6.75, 6.08], [3.511, 7.842, 0.123], [4.324, 4.565, 3.397], [6.098, 7.402, 7.284], [1.161, 1.64, 1.795], [7.002, 3.986, 0.021], [9.933, 4.137, 0.298], [7.897, 9.164, 1.242], [5.292, 2.486, 8.512], [10.321, 0.653, 7.528], [1.211, 1.791, 9.719], [0.405, 5.71, 8.654], [6.306, 8.899, 4.787], [1.586, 5.849, 3.246], [6.49, 7.137, 10.252], [9.922, 6.477, 2.125], [9.254, 2.762, 8.865], [2.745, 0.858, 7.404], [8.812, 4.995, 3.985], [4.164, 3.782, 10.11], [8.306, 10.538, 3.665], [8.031, 1.157, 6.763], [0.336, 3.337, 7.131], [6.786, 3.948, 3.107], [0.807, 5.739, 5.845], [4.71, 5.702, 1.06], [6.765, 6.241, 5.085], [7.131, 2.077, 4.57], [3.155, 0.407, 0.5], [5.659, 0.548, 6.525], [2.489, 3.86, 8.087], [4.887, 2.931, 5.476], [8.091, 3.764, 6.617], [0.145, 3.699, 2.903], [2.088, 3.643, 4.905], [9.285, 0.621, 0.034], [2.782, 9.473, 3.113], [5.286, 0.425, 3.847], [8.23, 9.348, 6.13], [3.933, 5.989, 8.763], [3.837, 9.219, 5.792], [5.731, 9.635, 0.066], [10.034, 8.551, 7.94], [1.981, 4.105, 0.424], [7.776, 9.429, 8.878], [1.503, 9.798, 9.554], [1.566, 6.445, 0.59], [7.008, 1.477, 10.28], [3.127, 2.316, 3.01], [7.041, 6.461, 1.978], [0.606, 8.284, 4.675], [5.209, 8.408, 2.376], [9.823, 2.378, 4.945], [2.087, 7.635, 7.366], [4.234, 9.208, 8.277], [5.786, 4.628, 7.402]], "Ta": [[7.116, 0.104, 5.109], [4.466, 9.205, 3.853], [3.122, 5.496, 4.335]]}}, "structure_relaxed_by_dft": {"cubic_cell_side_angstrom": 10.514, "positions_angstrom": {"Al": [[4.074, 10.434, 6.938], [7.102, 7.719, 8.669], [8.952, 9.98, 7.531], [7.6, 7.798, 5.31], [1.362, 0.571, 8.298], [5.653, 2.71, 10.23], [7.154, 5.61, 3.452], [6.39, 5.548, 0.557], [4.233, 4.117, 8.252], [1.118, 9.535, 3.721], [9.484, 2.244, 6.825], [8.851, 9.146, 2.674], [6.4, 8.077, 1.183], [7.488, 10.261, 10.38], [1.738, 4.281, 6.497]], "Hf": [[0.684, 0.128, 0.567], [0.645, 3.687, 9.085], [5.184, 2.59, 3.505], [10.221, 6.559, 4.261], [6.255, 2.509, 6.716], [2.99, 2.334, 0.94], [4.012, 7.353, 6.784]], "Nb": [[8.593, 3.098, 3.667], [8.574, 2.574, 0.04], [7.399, 5.475, 6.86], [3.268, 5.737, 10.44], [0.337, 7.033, 7.362], [1.277, 2.301, 3.718], [3.849, 9.439, 10.044], [0.484, 5.225, 1.551]], "O": [[8.649, 2.347, 1.969], [8.535, 7.775, 3.767], [0.041, 9.53, 2.238], [8.071, 6.2, 8.412], [3.981, 7.147, 4.577], [1.122, 0.629, 4.434], [3.355, 5.383, 6.233], [4.995, 2.272, 1.334], [8.99, 6.708, 6.071], [3.51, 7.805, 0.085], [4.289, 4.529, 3.322], [6.167, 7.38, 7.192], [1.117, 1.635, 1.81], [6.97, 3.96, 0.008], [9.882, 4.102, 0.307], [7.857, 9.109, 1.221], [5.258, 2.457, 8.466], [10.302, 0.661, 7.495], [1.237, 1.788, 9.707], [0.441, 5.713, 8.661], [6.249, 8.846, 4.765], [1.559, 5.829, 3.251], [6.431, 7.104, 10.17], [9.858, 6.482, 2.099], [9.22, 2.756, 8.801], [2.783, 0.888, 7.431], [8.765, 4.981, 3.961], [4.152, 3.792, 10.056], [8.274, 10.496, 3.623], [8.01, 1.129, 6.751], [0.355, 3.328, 7.097], [6.748, 3.926, 3.083], [0.787, 5.708, 5.846], [4.669, 5.683, 1.063], [6.718, 6.167, 5.064], [7.08, 2.066, 4.572], [3.082, 0.369, 0.578], [5.636, 0.545, 6.479], [2.488, 3.862, 8.067], [4.835, 2.92, 5.436], [8.081, 3.72, 6.558], [0.133, 3.699, 2.908], [2.092, 3.641, 4.875], [9.269, 0.618, 0.037], [2.725, 9.4, 3.095], [5.253, 0.419, 3.81], [8.191, 9.293, 6.09], [3.956, 5.994, 8.687], [3.776, 9.191, 5.754], [5.691, 9.618, 0.055], [9.983, 8.538, 7.913], [1.956, 4.106, 0.424], [7.745, 9.398, 8.83], [1.55, 9.742, 9.492], [1.585, 6.459, 0.63], [6.98, 1.466, 10.222], [3.103, 2.299, 2.992], [6.998, 6.437, 1.943], [0.574, 8.246, 4.723], [5.156, 8.364, 2.33], [9.79, 2.362, 4.933], [2.09, 7.609, 7.328], [4.254, 9.143, 8.211], [5.777, 4.593, 7.366]], "Ta": [[7.088, 0.088, 5.074], [4.421, 9.148, 3.821], [3.12, 5.459, 4.305]]}}, "run_times": ["melt and quench on the learned potential PET-MAD-S 1.6 (with VASP's single points, to correct its pressure), 6 runs (97 to 99 atoms): 6,715 to 9,174 s each on 4 vCPUs (AMD EPYC).", "r²SCAN+rVV10 relaxation in VASP, 6 runs (97 to 99 atoms): 270 to 745 s each on 16 vCPUs (AMD EPYC, Intel Xeon).", "r²SCAN response to a field in VASP, 4 runs (97 to 99 atoms): 924 to 2,026 s each on 16 vCPUs (AMD EPYC, Intel Xeon).", "r²SCAN+rVV10 force constants in VASP, 4 runs (97 to 99 atoms): 606 to 1,348 s each on 16 vCPUs (AMD EPYC).", "r²SCAN+rVV10 elastic constants in VASP, 6 runs (97 to 99 atoms): 641 to 1,576 s each on 16 vCPUs (AMD EPYC, Intel Xeon).", "HSE06 levels in VASP, 4 runs (97 to 99 atoms): 162 to 255 s each on 16 vCPUs (AMD EPYC).", "r²SCAN optical spectrum in VASP, 4 runs (97 to 99 atoms): 531 to 1,367 s each on 16 vCPUs (AMD EPYC, Intel Xeon)."]}